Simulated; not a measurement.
{"formula": "Ti7Al6", "space_group": "R-3m", "property": "optical response and colour of a metal", "method": {"name": "r²SCAN", "program": "dft", "known_error": "In our tests on 21 metals, its reflectance near 633 nm missed the measured one by 4 percentage points in the median, but by 19 to 28 in copper, TiN and AuAl₂, and in an earlier test by 38 in VN."}, "notes": ["The spectrum is that of independent particles, without local fields or spin–orbit coupling. The free electrons' damping isn't calculated, but taken as 0.1 eV. The transitions between bands are smeared by 0.1 eV, and their lifetimes, which would smooth peaks and dips, are left out.", "A reflectance is a flat surface's at normal incidence, and the colour is that of its mirror reflection in daylight. They and ε are means over polarisations. The film is free-standing and has that mean ε, and the sunlight is AM1.5G. The sphere is far smaller than the wavelength, and a value for a range is a mean over photon energy.", "These are the figures of the magnetic order that is given, and can change much with that order. The plasma energy and colour can be far off if the moments are false.", "The lowest plasmon is taken as the first energy at which ε₁ rises through zero with an ε₂ under 2, or under 5 if that zero is sharp. The strongest peak of energy loss can lie far higher. Over 8 eV ε₁ often grazes zero, so the plasmon can be many eV wide, and another zero could have counted. Its energy hasn't been tested against measurement.", "The remaining notes are on the crystal's structure and ground state.", "r²SCAN can give a metal moments that are too large, or that the real one lacks, and can choose the wrong order."], "values": {"unscreened_plasma_energy_of_free_electrons_eV": 2.09, "least_unscreened_plasma_energy_over_polarisations_eV": 1.68, "polarisation_of_plasmon_and_onset": "across c", "lowest_plasmon_eV": 16.63, "interband_onset_eV": null, "reflectance_percent": {"450 nm": 51, "550 nm": 56, "633 nm": 60, "650 nm": 60}, "permittivity_at_633_nm": {"ε1": -4.4, "ε2": 23}, "interband_ε2": {"0.5 eV": 57, "0.75 eV": 46, "1 eV": 47, "1.25 eV": 43, "1.5 eV": 31, "2 eV": 22, "3 eV": 12, "5 eV": 8.3}, "plasmonic_quality_−ε1/ε2_at_633_nm": 0.19, "colour_CIELAB": {"L*": 80, "a*": 1, "b*": 5, "C*": 5}, "sunlight_absorbed_by_an_opaque_piece_percent": 41, "daylight_through_a_10_nm_film_percent": 23, "width_of_hyperbolic_range_eV": 0.0, "absorption_of_a_small_sphere_in_water_um2_per_um3": {"400 to 700 nm": 17, "700 to 1350 nm": 4.0}, "mean_interband_ε2_from_800_to_2500_nm": 44}, "structure": {"cell": {"a": 5.187, "c": 27.519}, "sites": [["Ti", "3a", 0, 0, 0], ["Ti", "6c", 0, 0, 0.1683], ["Ti", "6c", 0, 0, 0.3493], ["Ti", "6c", 0, 0, 0.4576], ["Al", "18h", 0.1652, 0.8348, 0.7457]], "relaxed_in": "r²SCAN", "starting_structure": "a calculated one from the Open Quantum Materials Database"}, "ground_state": {"method": "r²SCAN", "program": "dft", "energy_above_hull_meV_per_atom": 71, "magnetic_order": "ferrimagnetic"}, "notes_on_the_results": {"notes": ["The free electrons' plasma energy is 2.09 eV (2.3 across c and 1.7 along c). The plasmon is given for light polarised across c, where the crystal conducts best. That polarisation's ε₁ first rises through zero at 0.47 eV, but with an ε₂ of 64 that is too damped to count as a plasmon. The lowest zero that is sharp, or has little loss, is the plasmon at 16.63 eV.", "Up to 8 eV, the mean ε₂ of the transitions between bands has a local peak of 12 at 5.7 eV. For light polarised across c, the ε₂ of the transitions between bands is already over 1 at 0.3 eV, the lowest energy that is looked at, so no onset is given. A clear window, in which it stays under 1 just above the plasmon, is looked for only where the plasmon lies under 5 eV.", "Between 0.5 and 5 eV, a small sphere of it in water absorbs with its most prominent peak at 4.68 eV, where its cross-section for each volume is 51 μm² per μm³ and ε is 0.60 + 7.1i for the polarisation that absorbs most. The sphere's plasmon needs ε₁ near −3.5 and a small ε₂.", "From 3.67 eV to 4.20 eV, ε₁ is negative for one polarisation and positive for another, and that is the widest of several such stretches. But to count as hyperbolic it has to be larger in size than ε₂ in both, and no such range is 0.05 eV wide. Within that stretch it comes nearest at 4.00 eV, where ε is 0.34 + 9.3i across c and −1.6 + 9.5i along c."]}, "run_times": {"this_property": ["r²SCAN single point with independent-particle optics (13 atoms, 500 k-points, 152 bands, k·p interpolation between the k-points, spin-polarised): 90 s on 16 vCPUs (Intel Xeon)."]}}